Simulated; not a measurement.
{"material": "Cr(110) on ReB₂(11−20) (rhenium diboride structure)", "family": "metal films on ceramics with which they would react", "design": {"metal": "Cr(110)", "substrate": "ReB2(11-20)"}, "interface": "Cr(110) on ReB₂(11−20) (rhenium diboride structure)", "metal_structure": "bcc", "model": "A clean film on a clean face, at 0 K. It is strained to a common cell with at least six of its atoms to a layer, and never to a smaller one or a multiple of that, even where the two lattices match, so it usually meets the face at many different sites. The work of adhesion is the work to part them, or twice the metal's surface energy if that is less. The contact angle follows from it by the Young–Dupré equation.", "method": "r²SCAN+rVV10 with PAW at 450 eV, in our DFT code. The learned potential PET-MAD searched for the face's reconstruction and the film's placing, and DFT relaxed the lowest that it found, with the ceramic's lower half held and the film's outer layers rigid. There is no dipole correction. Each material's crystal and surface energy, and an insulator's band edges, were calculated once beforehand, and aren't among this design's timed runs.", "check_against_measurements": {"summary": "This method failed its check. On 45 pairs that would react, changes in the work of adhesion were 1.3 J/m² from those of liquid drops, mostly read at second hand, where 0.45 was allowed and predicting none gives 0.94. Under half of the large changes had the right sign. The drops' works were divided by 0.78, for temperature. A real drop lies on the products of its reaction, while this film lies on the unreacted crystal. The angle was not scored, and the height and any barrier are unchecked.", "properties": {}}, "warnings": ["This method makes chromium far too magnetic, with 2.4 to 2.8 μB inside test films and a lattice constant of 2.945 Å in our DFT code, and 2.7 μB and 2.950 Å for the crystal in VASP, against a measured 0.62 μB and 2.884 Å (as quoted by Harris-Lee et al. 2021, arXiv:2103.02532). Held nonmagnetic, in cells of other strains, its surface energy was a quarter higher, and its work to part about 0.1 J/m² higher on three oxides and 1.0 higher on one nitride. So its values needn't be real chromium's.", "The pair was screened for reactions by a potential with no spin, which can miss this metal's."], "work_of_adhesion_J_per_m2": 5.06, "work_to_part_J_per_m2": 5.06, "work_to_part_before_sides_relax_J_per_m2": 5.5, "work_to_part_by_PET_MAD_J_per_m2": 5.53, "given_back_as_sides_relax_J_per_m2": {"film": 0.24, "ceramic": 0.21}, "contact_angle_degrees": 52, "metal_surface_energy_J_per_m2": 3.13, "ceramic_surface_energy_mean_of_both_faces_J_per_m2": 4.25, "first_layer_above_highest_ceramic_atom_angstrom": 1.87, "first_layer_to_nearest_ceramic_atom": {"Cr–Re": {"least_angstrom": 2.34, "mean_angstrom": 2.78, "film_atoms": 6, "film_atoms_near_the_least": 2, "near_means_within_angstrom": 0.35}, "Cr–B": {"least_angstrom": 2.16, "mean_angstrom": 2.35, "film_atoms": 6, "film_atoms_near_the_least": 5, "near_means_within_angstrom": 0.35}}, "in_the_top_angstrom_of_a_cell_of_the_bare_face": "4 B and 2 Re", "area_angstrom2": 37.4, "film_principal_strains": [0.0337, -0.0163], "angle_as_laid_between_film_shortest_in_plane_bond_and_face_shortest_repeat_degrees": 0.0, "k_mesh": [5, 4, 1], "crystals": ["ReB₂ is indexed in P63/mmc, with a = 2.897 Å, c = 7.457 Å, as DFT relaxed it. It started from the Crystallography Open Database's entry 2310090, which PET-MAD relaxed first."], "structure_relaxed_by_PET_MAD": {"cell_angstrom": [[5.018, 0.0, 0.0], [0.0, 7.457, 0.0], [0.0, 0.0, 25.94]], "elements": ["Re", "B", "B", "Re", "B", "B", "Re", "B", "B", "Re", "B", "B", "Re", "Re", "B", "B", "B", "B", "Re", "Re", "B", "B", "B", "B", "Re", "Re", "B", "B", "B", "B", "Re", "B", "B", "Re", "B", "B", "Cr", "Cr", "Cr", "Cr", "Cr", "Cr", "Cr", "Cr", "Cr", "Cr", "Cr", "Cr", "Cr", "Cr", "Cr", "Cr", "Cr", "Cr", "Cr", "Cr", "Cr", "Cr", "Cr", "Cr"], "positions_angstrom": [[0.723, 1.864, 5.593], [0.785, 4.031, 5.5], [0.784, 7.153, 5.502], [4.294, 5.593, 5.593], [4.233, 3.425, 5.503], [4.232, 0.302, 5.501], [3.34, 1.864, 6.836], [3.321, 4.088, 6.856], [3.321, 7.097, 6.856], [1.677, 5.592, 6.836], [1.696, 3.369, 6.855], [1.696, 0.36, 6.855], [4.182, 5.593, 8.323], [0.836, 1.864, 8.323], [4.182, 3.37, 8.323], [0.836, 4.087, 8.323], [0.836, 7.098, 8.323], [4.182, 0.358, 8.323], [1.677, 5.593, 9.754], [3.342, 1.861, 9.75], [1.666, 3.372, 9.771], [3.349, 4.083, 9.776], [3.351, 7.091, 9.766], [1.668, 0.365, 9.766], [4.187, 5.566, 11.254], [0.834, 1.883, 11.245], [4.174, 3.363, 11.236], [0.836, 4.086, 11.23], [0.832, 7.133, 11.213], [4.19, 0.326, 11.211], [3.309, 1.806, 12.548], [3.325, 4.037, 12.749], [3.402, 7.052, 12.675], [1.7, 5.64, 12.55], [1.671, 3.405, 12.703], [1.615, 0.4, 12.714], [0.915, 2.193, 14.289], [2.602, -0.066, 14.576], [4.344, 5.057, 14.339], [3.487, 2.624, 14.681], [0.081, -0.095, 14.403], [1.817, 4.675, 14.646], [2.613, 3.65, 16.506], [4.312, 1.158, 16.419], [0.936, 6.133, 16.412], [1.78, 1.169, 16.404], [3.455, 6.122, 16.396], [0.124, 3.648, 16.446], [0.948, 2.399, 18.358], [2.621, -0.086, 18.358], [4.294, 4.885, 18.358], [3.457, 2.399, 18.358], [0.112, -0.086, 18.358], [1.785, 4.885, 18.358], [2.621, 3.642, 20.44], [4.294, 1.156, 20.44], [0.948, 6.128, 20.44], [1.785, 1.156, 20.44], [3.457, 6.128, 20.44], [0.112, 3.642, 20.44]]}, "structure_relaxed_by_DFT": {"cell_angstrom": [[5.018, 0.0, 0.0], [0.0, 7.457, 0.0], [0.0, 0.0, 25.94]], "elements": ["Re", "B", "B", "Re", "B", "B", "Re", "B", "B", "Re", "B", "B", "Re", "Re", "B", "B", "B", "B", "Re", "Re", "B", "B", "B", "B", "Re", "Re", "B", "B", "B", "B", "Re", "B", "B", "Re", "B", "B", "Cr", "Cr", "Cr", "Cr", "Cr", "Cr", "Cr", "Cr", "Cr", "Cr", "Cr", "Cr", "Cr", "Cr", "Cr", "Cr", "Cr", "Cr", "Cr", "Cr", "Cr", "Cr", "Cr", "Cr"], "positions_angstrom": [[0.723, 1.864, 5.593], [0.785, 4.031, 5.5], [0.784, 7.153, 5.502], [4.294, 5.593, 5.593], [4.233, 3.425, 5.503], [4.232, 0.302, 5.501], [3.34, 1.864, 6.836], [3.321, 4.088, 6.856], [3.321, 7.097, 6.856], [1.677, 5.592, 6.836], [1.696, 3.369, 6.855], [1.696, 0.36, 6.855], [4.182, 5.593, 8.323], [0.836, 1.864, 8.323], [4.182, 3.37, 8.323], [0.836, 4.087, 8.323], [0.836, 7.098, 8.323], [4.182, 0.358, 8.323], [1.68, 5.595, 9.747], [3.337, 1.865, 9.746], [1.672, 3.372, 9.765], [3.344, 4.085, 9.771], [3.345, 7.097, 9.762], [1.673, 0.362, 9.764], [4.198, 5.579, 11.237], [0.822, 1.88, 11.239], [4.181, 3.368, 11.229], [0.828, 4.09, 11.215], [0.828, 7.122, 11.206], [4.193, 0.346, 11.202], [3.31, 1.824, 12.57], [3.321, 4.041, 12.704], [3.373, 7.08, 12.619], [1.695, 5.628, 12.559], [1.692, 3.427, 12.643], [1.655, 0.367, 12.664], [0.96, 2.272, 14.391], [2.633, -0.082, 14.625], [4.38, 4.922, 14.48], [3.507, 2.514, 14.803], [0.095, -0.103, 14.427], [1.846, 4.73, 14.737], [2.663, 3.636, 16.744], [4.338, 1.14, 16.673], [0.987, 6.122, 16.66], [1.812, 1.146, 16.67], [3.502, 6.122, 16.655], [0.165, 3.636, 16.705], [0.989, 2.394, 18.768], [2.661, -0.092, 18.768], [4.334, 4.879, 18.768], [3.498, 2.394, 18.768], [0.152, -0.092, 18.768], [1.825, 4.879, 18.768], [2.661, 3.637, 20.85], [4.334, 1.151, 20.85], [0.989, 6.122, 20.85], [1.825, 1.151, 20.85], [3.498, 6.122, 20.85], [0.152, 3.637, 20.85]]}, "notes_on_the_results": {"warnings": ["By PET-MAD's energies of known phases, these two would react, by 0.16 eV an atom. This is their contact before any new phase has grown."]}, "run_times": ["search of a film's placings with PET-MAD (60 atoms): 42 s on 16 vCPUs (AMD EPYC).", "r²SCAN+rVV10 relaxation of a slab in our DFT code, 7 runs (24 to 60 atoms): 75 to 382 s each on 16 vCPUs (AMD EPYC, Intel Xeon)."]}